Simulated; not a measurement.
{"formula": "BaZrO3", "space_group": "Pm-3m", "property": "the elastic constants, and the bulk, shear and Young's moduli", "method": {"name": "small strains, starting from the crystal as relaxed in PBEsol", "program": "our DFT code", "run_in": "PBEsol", "as_run": ["Our DFT code strained the relaxed crystal, in PBEsol."], "in_general": "The cell is strained slightly along each independent direction, its atoms are relaxed, and the elastic constants are read from the stresses, in the ground state's own method and magnetic order. The moduli are Hill's means for a dense polycrystal at 0 K. They say how a perfect crystal gives at first, and nothing of when it yields or breaks. Our DFT code, VASP or ABINIT gives the forces and stresses, and our own scripts fit the constants to them. Outside our DFT code they also relax the atoms, and they correct VASP's stress for its cutoff."}, "notes": ["Our DFT code strained the relaxed crystal, in PBEsol."], "values": {"bulk_modulus_in_GPa": 163, "shear_modulus_in_GPa": 98, "Young's_modulus_in_GPa": 245}, "structure": {"cell": {"a": 4.181}, "sites": [["Ba", "1a", 0, 0, 0], ["Zr", "1b", 0.5, 0.5, 0.5], ["O", "3c", 0, 0.5, 0.5]], "relaxed_in": "PBEsol", "starting_structure": "a measured one from the Crystallography Open Database"}, "notes_on_the_results": {"notes": ["Elastic constants in GPa (atoms relaxed under strains of about 1%): C₁₁ = 324, C₁₂ = 82.8, C₄₄ = 85.5.", "A polycrystal, by Hill's mean: bulk modulus 163 GPa, shear modulus 98.1 GPa, Young's modulus 245 GPa, Poisson's ratio 0.25."]}, "run_times": {"this_calculation": ["Our DFT code, PBEsol relaxation in a fixed cell for the elastic constants, 2 runs (5 atoms, 256 k-points, 1 step): 3 s each on 4 vCPUs (Intel Xeon)."]}}